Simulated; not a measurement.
{"formula": "Na2CeBr6", "space_group": "R-3", "property": "spin–orbit splittings at the band edges", "method": {"name": "r²SCAN with spin–orbit coupling", "program": "dft", "known_error": "In our tests on 11 semiconductors with no atom heavier than tellurium, r²SCAN's split-off energies were typically 5% under the measured ones (in Carrier and Wei, arXiv:cond-mat/0403409), while its gaps are usually too narrow, and its spin splittings have had only one test against measurement (Sakano et al., arXiv:1205.3005)."}, "notes": ["The bands, and so the gap, were made self-consistent with spin–orbit coupling, with no atom moved.", "The crystal has an inversion, which with time reversal keeps every level twofold, so no band's spins are split.", "Coordinates of k are in the reciprocal axes of the conventional cell.", "The remaining notes are on the crystal's structure and ground state.", "r²SCAN leaves the 4f electron of trivalent Ce at the Fermi level, which can make an insulator a metal. A partly filled 4f shell has several states in r²SCAN, and a calculation can end in one that is up to 0.1 eV per atom above the lowest.", "The gap of a halide in r²SCAN+rVV10 is typically 25 to 35% too narrow, by our tests."], "caution": "The crystal's structure or ground state is in some doubt; see the notes after the results.", "values": {"r²SCAN_gap_without_the_coupling_eV": 1.51, "r²SCAN_gap_with_the_coupling_eV": 1.38, "valence_top_at": "Γ", "conduction_bottom_at": "zone-boundary point k = (0, 0, 1.5)", "valence_spin_splitting_meV": 0, "valence_spin_splitting_coefficient_α_eV_Å": 0, "conduction_spin_splitting_meV": 0, "conduction_spin_splitting_coefficient_α_eV_Å": 0}, "structure": {"cell": {"a": 7.258, "c": 18.736}, "sites": [["Na", "6c", 0, 0, 0.33], ["Ce", "3a", 0, 0, 0], ["Br", "18f", -0.007, 0.3132, 0.9155]], "relaxed_in": "r²SCAN+rVV10", "starting_structure": "a calculated one, made by putting other elements into a structure from the Materials Project or the Crystallography Open Database and relaxing it with the learned potential PET-OMat"}, "ground_state": {"method": "r²SCAN+rVV10", "program": "dft", "energy_above_hull_meV_per_atom": 1, "magnetic_order": "none"}, "notes_on_the_results": {"notes": ["Without the coupling, the conduction edge at the zone-boundary point k = (0.5, 0, 0.5) has three levels within 194 meV. With it, the second pair of levels there lies 200 meV higher than the first, and the third 244 meV higher. The closest fit to one threefold level has a split-off energy of 118 meV. That doesn't count as a value, since they may be unrelated f levels of Ce.", "Without the coupling, the valence edge isn't a threefold level that lies clear of the other bands, so it gets no split-off energy.", "The remaining notes are on the crystal's structure and ground state.", "Its Ce comes out tetravalent, with no moment, which is doubtful in a compound without N, O, F or Cl: in our tests Ce was trivalent in all 30 such compounds that had a gap and a measured structure, though most of their formulas ask for that. So the real crystal, if it exists, may have moments on Ce, and then a narrower gap or none, whatever the method's usual error."]}, "run_times": {"this_property": ["r²SCAN single point, 2 runs (9 atoms): 11 s (50 k-points) and 18 s (5×5×5 k-mesh) on 4 vCPUs (Intel Xeon).", "r²SCAN single point with band energies, 2 runs (9 atoms, 50 k-points): 9 s (bands at 40 k-points) and 11 s (bands at 11 k-points) on 4 vCPUs.", "r²SCAN+SOC single point with band energies (9 atoms, 50 k-points, with a search for the band edges over many further k-points): 11 s on 16 vCPUs (Intel Xeon).", "Together these used 6.2 vCPU-minutes."]}}